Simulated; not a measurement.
{"formula": "Ru2GeP", "space_group": "P2_1/c", "property": "band gap", "method": {"name": "HSE06, without phonons or spin–orbit coupling", "program": "dft", "known_error": "In our tests HSE06 closed several narrow gaps, of up to 0.3 eV, and an optical one of 0.75 eV. A zero can also be false where the real crystal has a lower symmetry."}, "structure": {"cell": {"a": 6.249, "b": 6.284, "c": 5.704, "beta": 90.06}, "sites": [["Ru", "4e", 0.1005, 0.2061, 0.491], ["Ru", "4e", 0.3521, 0.6985, 0.011], ["Ge", "4e", 0.3769, 0.0662, 0.1877], ["P", "4e", 0.1275, 0.5542, 0.3055]], "relaxed_in": "r²SCAN", "starting_structure": "a calculated one from the Alexandria database"}, "values": {"band_gap_eV": 0.0}, "ground_state": {"method": "r²SCAN", "program": "dft", "energy_above_hull_meV_per_atom": 0, "band_gap_eV": 0.0, "magnetic_order": "none"}, "notes_on_the_results": {"notes": ["The valence and conduction bands overlap, by at least 0.14 eV."]}, "run_times": {"this_property": ["HSE06 single point with band energies (16 atoms, 72 k-points, bands at 10 k-points): 40 s on 16 vCPUs (AMD EPYC)."]}}